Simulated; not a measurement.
{"formula": "Au", "space_group": "Fm-3m", "property": "relaxed structure and ground state", "method": {"name": "r²SCAN", "program": "dft", "spin_orbit_shift_from": {"band gap": "r²SCAN+SOC"}, "in_general": "The crystal is relaxed with density functional theory in a plane-wave PAW code, using r²SCAN, a meta-GGA functional, with spin. DFT starts from a learned potential's guess (PET-MAD or PET-OMat) where that lies near the starting structure, and from the starting structure too where the guess goes far. A few collinear magnetic orders are tried wherever a moment survives, and the relaxation keeps the starting symmetry unless such an order lowers it. All this is at 0 K, for perfectly ordered crystals, without zero-point energy, spin–orbit coupling, a Hubbard U or long-range dispersion forces."}, "structure": {"cell": {"a": 4.124}, "sites": [["Au", "4a", 0, 0, 0]], "relaxed_in": "r²SCAN", "starting_structure": "a measured one from the Crystallography Open Database", "before_relaxation": {"space_group": "Fm-3m", "cell": {"a": 4.072}, "sites": [["Au", "4a", 0, 0, 0]]}}, "values": {"volume_Å3_per_atom": 17.54, "density_g_per_cm3": 18.65, "formation_energy_eV_per_atom": 0.002, "cohesive_energy_eV_per_atom": 3.42, "band_gap_eV": 0.0, "formation_energy_with_spin_orbit_eV_per_atom": 0.002, "band_gap_with_spin_orbit_eV": 0.0, "magnetic_order": "none"}, "measured": ["Measured at 293 K: a = 4.072 Å (Suh et al., Journal of Materials Science, 1988; COD 9013035). The relaxed volume is 3.9% larger."], "notes_on_the_results": {"notes": ["Relaxed Au: space group Fm-3m, 1 atom in the primitive cell, 17.54 Å³ per atom, 18.65 g/cm³", "Neighbours: Au has 12 Au at 2.92 Å [cuboctahedron].", "Formation energy: 0.002 eV per atom, from fcc Au (space group Fm-3m).", "Magnetism: no moments. No lower state came from starting with parallel spins.", "Band gap (r²SCAN): none, so it is a metal. The density of states at the Fermi level, averaged over about 0.1 eV, is 0.27 per eV per atom.", "In r²SCAN it is a metal with spin–orbit coupling and without it. The coupling raises the density of states at the Fermi level by 0.01 per eV per atom, to 0.28.", "In r²SCAN the coupling hardly changes the formation energy."]}, "run_times": {"this_calculation": ["r²SCAN single point, 3 runs (1 atom): from 1 s (14×14×14 k-mesh, light settings) to 3 s (14×14×14 k-mesh, spin-polarised, light settings) on 4 vCPUs (Intel Xeon), summing to 6 s.", "r²SCAN relaxation, 2 runs (1 atom): 7 s (17×17×17 k-mesh, 5 steps) and 10 s (23×23×23 k-mesh, 4 steps) on 4 vCPUs (Intel Xeon).", "r²SCAN single point with band energies (1 atom, 14×14×14 k-mesh, bands at 332 k-points): 2 s on 4 vCPUs (Intel Xeon).", "r²SCAN single point with density of states (1 atom, 20×20×20 k-mesh): 2 s on 4 vCPUs (Intel Xeon).", "r²SCAN+SOC single point with density of states (1 atom, 20×20×20 k-mesh): 10 s on 4 vCPUs (Intel Xeon).", "Together these used 2.5 vCPU-minutes."]}}